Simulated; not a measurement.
{"formula": "Fe2B2O5", "space_group": "P-1", "property": "a magnetic insulator's quasiparticle gap, and each spin's band edges", "method": {"name": "spin-polarised G₀W₀, starting from the crystal as relaxed in r²SCAN+U (U = 2.5 eV on Fe)", "program": "VASP 6.6.1; our DFT code", "settings": {"start": "HSE06"}, "as_run": ["G₀W₀ from HSE06, by VASP, on its structure and magnetic order from r²SCAN+U, with the screening's full dependence on frequency and without spin–orbit coupling or phonons. The d orbitals of Fe are filled as in the ground state, but neither HSE06 nor G₀W₀ has a U.", "The shifts are those of like states in self-consistent r²SCAN+U, at the edges' k-points and others near them in energy. That run has a U of 4 eV, starts from the collinear filling of the d orbitals, and tries no other."], "by_quantity": ["band gap, least direct gap: G₀W₀ from HSE06", "band gap: G₀W₀ from HSE06 with spin–orbit coupling"], "spin_orbit_shift_from": {"band gap": "r²SCAN+U"}, "in_general": "One step of many-body perturbation theory corrects each spin's band edges, in the ground state's magnetic order. Multiplets and phonons are left out, as is spin–orbit coupling unless named. Against 15 magnets' measured, mostly optical gaps, G₀W₀ from r²SCAN missed by 0.35 eV on average. From HSE06 it was near for Mn²⁺, and otherwise 0.8–1.8 eV too wide. In one more, nearly gapless in r²SCAN, both were far too narrow. VASP calculates every self-energy. Our own scripts extrapolate its results in mesh and basis, carry the basis's effect from state to state by a fit, interpolate between k-points, and add spin–orbit shifts from r²SCAN+U, or else PBEsol+U.", "caveats": ["In tests on several magnets, a second GW code with other pseudopotentials gave gaps up to 0.6 eV wider or narrower, which the stated numerical error doesn't cover."]}, "notes": ["G₀W₀ from HSE06, by VASP, on its structure and magnetic order from r²SCAN+U, with the screening's full dependence on frequency and without spin–orbit coupling or phonons. The d orbitals of Fe are filled as in the ground state, but neither HSE06 nor G₀W₀ has a U."], "caution": "Some of these results are doubtful; see the notes after them.", "structure": {"cell": {"a": 3.265, "b": 6.134, "c": 9.395, "alpha": 104.11, "beta": 90.67, "gamma": 91.83}, "sites": [["Fe", "2i", 0.2373, 0.3636, 0.101], ["Fe", "2i", 0.2652, 0.7908, 0.6373], ["B", "2i", 0.3038, 0.3204, 0.6454], ["B", "2i", 0.3349, 0.8748, 0.1692], ["O", "2i", 0.2139, 0.0866, 0.1792], ["O", "2i", 0.2355, 0.2728, 0.4994], ["O", "2i", 0.2556, 0.5255, 0.7387], ["O", "2i", 0.262, 0.6904, 0.0571], ["O", "2i", 0.4408, 0.1419, 0.7032]], "relaxed_in": "r²SCAN+U (U = 2.5 eV on Fe)", "starting_structure": "a calculated one from the Materials Project"}, "values": {"band_gap_by_G₀W₀_from_HSE06_in_eV": 4.56, "least_direct_gap_within_one_spin_by_G₀W₀_from_HSE06_in_eV": 5.01, "splitting_of_the_conduction_edge_between_the_spins_by_G₀W₀_from_HSE06_in_eV": 0, "splitting_of_the_valence_edge_between_the_spins_by_G₀W₀_from_HSE06_in_eV": 0, "edges_in_opposite_spins_by_G₀W₀_from_HSE06": false, "band_gap_of_the_HSE06_run_from_which_G₀W₀_starts_in_eV": 3.52, "margin_from_the_conduction_edge_up_to_the_lowest_empty_d_level_by_G₀W₀_from_HSE06_in_eV": 0.64, "band_gap_by_G₀W₀_from_HSE06_with_spin–orbit_coupling_in_eV": 4.56, "splitting_of_the_conduction_edge_between_the_spins_by_G₀W₀_from_HSE06_with_spin–orbit_coupling_in_eV": 0, "margin_from_the_conduction_edge_up_to_the_lowest_empty_d_level_by_G₀W₀_from_HSE06_with_spin–orbit_coupling_in_eV": 0.63}, "notes_on_the_results": {"notes": ["Band gap by G₀W₀: 4.56 eV, indirect. The least direct gap is 5.01 eV. That is in the zone of the magnetic cell, which is twice as large as the crystal's primitive cell and folds its bands.", "By their charge within the atoms' spheres, at the nearest k-points that were calculated, the states at the top are 86% Fe d, and those at the bottom 25% Fe d and 13% O s. At the bottom, most of the charge lies between the spheres. At the k-points that were calculated, the lowest empty level with 35% or more of its charge in d orbitals lies 0.64 eV above the bottom. It has 73% in them, with most on Fe. In HSE06 that margin is 0.13 eV. In these runs HSE06's own gap is 3.52 eV. The electrons' permittivity ε∞, in the RPA on HSE06's orbitals, is 2.8 on the finest mesh. The quasiparticles' weights Z are 0.77 at the top and 0.84 at the bottom.", "Convergence: meshes of 3 and 6 k-points, with the screening and the empty bands cut off at 100 eV, put the two edge states 4.36 eV apart. Extrapolating the mesh changes that by −0.01 eV, and extrapolating the basis by +0.20 eV. These steps are numerical, and only their sum is G₀W₀'s gap. The basis's effect was found by G₀W₀ from r²SCAN+U on a coarse mesh, in the chemical cell with parallel spins, with cutoffs of up to 320 eV, and carried to these states by a fit on their orbitals. The gap's numerical error is about ±0.26 eV, mostly from interpolating between the mesh's k-points.", "With spin–orbit coupling and the spins along c, the gap is 4.56 eV and the lowest empty d level lies 0.63 eV above the bottom. The shifts are those of like states in self-consistent r²SCAN+U, at the edges' k-points and others near them in energy. That run has a U of 4 eV, starts from the collinear filling of the d orbitals, and tries no other."], "on_the_method": {"caveats": ["Its least direct gap is in the zone of its magnetic cell, which is larger than the crystal's primitive cell and folds its bands, so an indirect gap can appear direct.", "The gap's numerical error is about ±0.26 eV, mostly from interpolating between the mesh's k-points."], "uncertainty_of_the_calculation": {"band gap": "0.26 eV"}}}, "run_times": {"this_calculation": ["Our DFT code, r²SCAN+U single point with band energies (36 atoms, 120 k-points, bands at 3 k-points, spin-polarised): 48 s on 16 vCPUs (AMD EPYC)."]}}